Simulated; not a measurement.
{"formula": "Rb2BaU2S7", "space_group": "I4/mmm", "property": "relaxed structure and formation energy", "method": {"name": "r²SCAN+rVV10", "program": "dft", "known_error": "On compounds of Pa to Cm in our tests, with or without rVV10, it missed over 50 measured formation enthalpies by 0.07 to 0.08 eV per atom and 147 volumes by 2.2% on average. Its competing phases and elements may have used any of our builds. Put on one zero, their energies agreed within 0.13 meV per atom in nine of ten, but about one magnetic run in fifty ended in another state."}, "notes": ["A learned potential took the relaxation's first steps, and DFT finished it. No distortion of lower symmetry was looked for, except any that an order of spins or orbitals brings, so the crystal may be unstable against one.", "The values with spin–orbit coupling rest on a further run, with no atom moved and the spins started along c. All the others leave it out. With Pa to Cm we haven't tested the coupling's effect on the formation energy against measurement, and it can differ much between functionals and between programs.", "The hull is built from a list of measured and predicted phases of these elements, in the same method. Most of those were relaxed by a learned potential and then loosely by DFT, which in a few left the potential's cell as it was.", "In our tests the cohesive energies of Th to Cm missed by up to 1 eV per atom.", "A label such as S1 counts that element's sites, in the structure's order.", "The formation energy is relative to bcc Rb, bcc Ba, α-U and orthorhombic S₈.", "Our list of phases has no other structure of this formula, so none was compared.", "A partly filled 5f shell has several states in r²SCAN, and a calculation can end in one that is up to 0.1 eV per atom above the lowest, with another gap and another ranking of the magnetic orders.", "The moments on uranium are the spins alone, without the orbital moment, which opposes the spin and is usually as large or larger. The real moments on uranium, and their order, may be quite different, or they may vanish.", "Uranium has no stable isotope, so this crystal is radioactive.", "Its gap is called direct or indirect in the zone of the magnetic cell, which is twice as large as the crystal's primitive cell and folds its bands. r²SCAN puts the filled 5f levels of uranium too high and the empty ones too low, so the real gap may be much wider than r²SCAN's.", "With spin–orbit coupling a gap in r²SCAN+rVV10 is usually too narrow, so it needn't be nearer the real one than the gap without.", "r²SCAN+rVV10 can choose the wrong magnetic order, or give one to a crystal that really has none."], "caution": "Some of these results are doubtful; see the notes after them.", "values": {"formation_energy_eV_per_atom": -1.778, "energy_above_hull_meV_per_atom": 0, "cohesive_energy_eV_per_atom": 4.9, "band_gap_eV": 1.18, "gap_is_direct": false, "least_direct_gap_eV": 1.2, "density_g_per_cm3": 4.66, "volume_Å3_per_atom": 29.98, "magnetic_order": "antiferromagnetic", "kind_of_order_is_decided_in_this_method": false, "net_moment_μB_per_formula_unit": 0.0, "formation_energy_with_spin_orbit_eV_per_atom": -1.792, "band_gap_with_spin_orbit_eV": 0.85, "dimensions_of_bonding": 3, "is_polar": false, "nearest_neighbours_Å": {"U–S": 2.45, "Rb–S": 3.32, "Ba–S": 3.5}, "neighbours": {"Rb": "9 S (1 at 3.32, 4 at 3.65 and 4 at 3.68 Å)", "Ba": "12 S (8 at 3.50 and 4 at 3.68 Å) [BaS₁₂ cuboctahedron]", "U": "6 S (1 at 2.45, 1 at 2.61 and 4 at 2.62 Å) [US₆ octahedron, angles 84 to 96°]", "S1": "2 U at 2.61 Å (180° apart) and 4 Ba at 3.68 Å", "S2": "1 U at 2.45 Å and 5 Rb (1 at 3.32 and 4 at 3.68 Å)", "S3": "2 U at 2.62 Å (168° apart), 2 Ba at 3.50 Å and 2 Rb at 3.65 Å"}, "lowest_mixture_of_other_formulas": [{"formula": "RbUS3", "space_group": "Pm-3m", "share_of_atoms": 0.5, "formation_energy_eV_per_atom": -1.635, "structure_is_from": "Alexandria"}, {"formula": "Rb3Ba2US6", "space_group": "C2/m", "share_of_atoms": 0.267, "formation_energy_eV_per_atom": -1.914, "structure_is_from": "Alexandria"}, {"formula": "BaU2S5", "space_group": "P2_1/c", "share_of_atoms": 0.133, "formation_energy_eV_per_atom": -2.038, "structure_is_from": "the Materials Project"}, {"formula": "Ba2US6", "space_group": "P4_2/nmc", "share_of_atoms": 0.1, "formation_energy_eV_per_atom": -1.781, "structure_is_from": "the Materials Project"}], "energy_above_that_mixture_meV_per_atom": 0}, "structure": {"cell": {"a": 5.205, "c": 26.558}, "sites": [["Rb", "4e", 0, 0, 0.1845], ["Ba", "2a", 0, 0, 0], ["U", "4e", 0, 0, 0.4017], ["S", "2b", 0, 0, 0.5], ["S", "4e", 0, 0, 0.3094], ["S", "8g", 0, 0.5, 0.0879]], "relaxed_in": "r²SCAN+rVV10", "before_relaxation": {"source": "a calculated one from the Alexandria database", "space_group": "I4/mmm", "cell": {"a": 5.237, "c": 27.052}, "sites": [["Rb", "4e", 0, 0, 0.1859], ["Ba", "2a", 0, 0, 0], ["U", "4e", 0, 0, 0.4029], ["S", "2b", 0, 0, 0.5], ["S", "4e", 0, 0, 0.3118], ["S", "8g", 0, 0.5, 0.088]]}}, "notes_on_the_results": {"notes": ["Through its 12 S, Ba shares faces with 4 Ba and 8 U, and corners with 4 Ba. Through its 6 S, U shares faces with 4 Ba, and corners with 5 U (U–S–U 168 to 180°). That count leaves out Rb.", "The relaxed crystal is itself among the listed phases, one from Alexandria.", "Its orders lie further apart than couplings of spins could put them, mostly by their fillings of the 5f orbitals, so the order is in doubt."]}, "run_times": {"relaxation_and_ground_state": ["The learned potential PET-OMat, first guess at the structure, which DFT may not use (12 atoms): 7 s on 4 vCPUs (Intel Xeon).", "r²SCAN+rVV10 single point, 4 runs (12 atoms): from 31 s (100 k-points, light settings) to 1.8 min (25 k-points, spin-polarised) on 4 vCPUs (Intel Xeon), summing to 4.3 min.", "r²SCAN+rVV10 single point, 5 runs (spin-polarised): from 15 s (12 atoms, 128 k-points, light settings) to 68 s (24 atoms, 100 k-points, light settings) on 16 vCPUs, summing to 3.1 min.", "r²SCAN+rVV10 relaxation, 2 runs (12 atoms, 100 k-points, spin-polarised): 49 s (6 steps) and 2.3 min (7 steps) on 16 vCPUs.", "r²SCAN+rVV10 single point (12 atoms, 100 k-points, spin-polarised, light settings): 49 s on 4 vCPUs (Intel Xeon).", "r²SCAN+rVV10 single point, 5 runs (24 atoms, spin-polarised): from 7 s (50 k-points, light settings) to 32 s (64 k-points, light settings) on 16 vCPUs, summing to 1.7 min.", "r²SCAN+rVV10 single point with band energies, 4 runs (24 atoms, spin-polarised): from 11 s (15 k-points, bands at 14 k-points) to 65 s (75 k-points, bands at 25 k-points) on 16 vCPUs, summing to 3.4 min.", "r²SCAN+rVV10+SOC single point with band energies, 2 runs (24 atoms, 15 k-points): 28 s (with a search for the band edges over many further k-points) and 29 s (bands at 14 k-points) on 16 vCPUs (AMD EPYC).", "Together these used 3.6 vCPU-hours."]}}